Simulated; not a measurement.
{"property": "hyperfine couplings of a paramagnetic defect, as ESR and ENDOR would see them", "host": "wurtzite AlN", "formula": "AlN", "defect": "C on a site of Al", "symbol": "C_Al", "charge": 0, "spin_S": "1/2", "method": "Every coupling is calculated by DFT, and not measured, in the plane-wave PAW program VASP 6.6.1 (a patched build), with the tensors as in Szász, Hornos, Marsman and Gali (Phys. Rev. B 88, 075202). Each is under its method's name: the screened hybrid HSE06; DD-PBE0, an unscreened hybrid with a share of 1/ε∞ = 0.236 of exact exchange (with ε∞ from r²SCAN in our DFT code); the meta-GGA r²SCAN; or the GGA PBEsol. With less exact exchange a trapped carrier tends to spread further. The cell has 160 sites, on r²SCAN's lattice from our DFT code, with the Γ point alone, a cutoff of 400 eV and the PAW files Al_GW, C and N. The starting structure and the spin came from an earlier search over sites, shapes and spins, in r²SCAN and HSE06 in our DFT code. HSE06 relaxed it at that spin, aiming at forces under 0.05 eV/Å. Each method was then made self-consistent at that one structure and spin, from HSE06's orbitals. To show the one k-point's error, which is probably smaller in the hybrids, PBEsol was also run on a 2×2×2 Monkhorst–Pack mesh. The contact term includes VASP's perturbative term for the core's polarisation at C and N, which VASP finds with a GGA's potential in every method. It leaves out the frozen core's polarisation at Al. The calculation is scalar-relativistic, with no spin–orbit coupling, and so has no g shift and no orbital term. It has no vibrations either. Nuclear spins, moments and abundances are from EasySpin's table, after Stone (IAEA INDC(NDS)-0658 and 0650).", "lab_check": "For nuclei other than transition-metal guests' own, the method passed its check against 73 measured couplings of 45 centres: HSE06's median error in a coupling's size was 7%, with 65 within 30%. DD-PBE0's was 7%, r²SCAN's 10% and PBEsol's 19%. HSE06's median error in 16 measured quadrupole couplings' sizes was 8%, and 58 of 71 centres had the point group of their source's model. Signs weren't checked, and many of the measured values were read from abstracts or from others' tables. Another 8 measured centres have no finished calculation.", "known_error": "In tests in HSE06 on a few centres, the largest coupling of the atom with the most spin changed by up to 7% in a cell twice as large (5 centres, in SiC, AlN, Si₃N₄ and HfO₂), by up to 3% with a higher cutoff and finer grids (9 centres), and by under 1% when relaxed further (10). In the first two of those tests, weaker couplings changed by up to 11% and 6%. All of those were at the Γ point. For five more centres in smaller cells of InGaZnO₄, In₂O₃ and ZnO, three of them at a mean-value point, the higher cutoff and finer grids changed none by over 4%. In narrower gaps the spin reaches further, and the errors are larger: for Se⁺ in Si, in PBEsol, 512 sites on a mesh changed the nearest Si's coupling by about 20%, and a weaker one by over a factor of two. Each PAW file was tested on a few small radicals or free ions, against all-electron X2C in PySCF in the same functional, with the coupling's operator by our own code. Each isotope below has VASP's error in a for the worst test with s-like spin, and for the worst with pure p or d spin, whose a comes from polarisation alone, where there was such a test. Those errors are percentages of the all-electron HSE06 value, and a positive one lies on the side away from zero. With p or d spin, much of r²SCAN's and PBEsol's difference from HSE06 in a is this error in the core's treatment, so b and the atoms' spins compare the functionals more fairly. The field gradients weren't tested in that way. Quadrupole couplings of B, Zn, Ga, Ge and In may be somewhat off. Searching 47 defects again, with three times the random moves, found a state that was over 0.1 eV lower at 5 of their 154 stable charges (3%), all in oxides.", "definitions": "Couplings are for H = S·A·I, with the state's whole spin S, and include the sign of the isotope's magnetic moment. The isotropic part a is the contact term. The axial part b is half of the dipolar principal value of largest size, so an axial tensor has a + 2b along its axis and a − b across it. At g = 2, 28.0 MHz splits a line by 1 mT. Vzz is the electric field gradient's principal value of largest size, and η is |Vxx − Vyy|/|Vzz|. In the methods other than HSE06, b and Vzz are from the principal values whose axes lie nearest to HSE06's. An atom's spin is the net spin, in electrons, of all the space that is nearer to it than to any other atom, so a vacancy's is shared among its neighbours. The parts by angular momentum are those within its PAW sphere, which misses much of a diffuse orbital and can take in some of a neighbour's. Places are in Å from the defect's middle. They and the axes are in the Cartesian frame of the primitive cell below. A small v is a vacancy.", "notes": ["The quadrupole coupling of Al may be somewhat too small, through its PAW file."], "structure_in_HSE06": {"in_words": "One C lies 0.63 Å from a 4-fold site of Al, with 3 N at 1.48 to 1.49 Å.", "atoms_as_element_x_y_z_spin": ["C 0.00 0.00 0.00 0.64", "N -0.38 -0.22 1.41 0.03", "N 0.89 -0.98 -0.68 0.05", "N -0.40 1.26 -0.68 0.05", "Al 2.60 -0.24 -0.18 0.03", "Al 1.10 2.38 -0.19 0.03"]}, "spin_on_all_atoms_by_element": {"HSE06": {"Al": 0.17, "C": 0.64, "N": 0.19}, "DD-PBE0": {"Al": 0.17, "C": 0.64, "N": 0.19}, "r²SCAN": {"Al": 0.17, "C": 0.65, "N": 0.18}, "PBEsol": {"Al": 0.21, "C": 0.56, "N": 0.23}, "PBEsol on the mesh": {"Al": 0.2, "C": 0.56, "N": 0.23}}, "isotopes": {"¹³C": {"I": "1/2", "γ/2π_MHz/T": 10.708, "natural_abundance_percent": 1.07, "tests_on_radicals": {"with s-like spin": {"all_electron_a_in_HSE06_MHz": 288, "VASP's_error_percent": {"HSE06": 1, "r²SCAN": 9, "PBEsol": 5}}, "with pure p spin": {"all_electron_a_in_HSE06_MHz": 83.2, "VASP's_error_percent": {"HSE06": 5, "r²SCAN": 40, "PBEsol": 19}}, "VASP's_error_in_b_in_HSE06_percent": 3}}, "²⁷Al": {"I": "5/2", "γ/2π_MHz/T": 11.103, "Q_barn": 0.1466, "natural_abundance_percent": 100.0, "tests_on_radicals": {"with s-like spin": {"all_electron_a_in_HSE06_MHz": 640, "VASP's_error_percent": {"HSE06": -1, "r²SCAN": -5, "PBEsol": 0}}, "with pure p spin": {"all_electron_a_in_HSE06_MHz": -118, "VASP's_error_percent": {"HSE06": 4, "r²SCAN": 11, "PBEsol": -4}}, "VASP's_error_in_b_in_HSE06_percent": 0}}, "¹⁴N": {"I": "1", "γ/2π_MHz/T": 3.078, "Q_barn": 0.02044, "natural_abundance_percent": 99.632, "tests_on_radicals": {"with s-like spin": {"all_electron_a_in_HSE06_MHz": 127, "VASP's_error_percent": {"HSE06": 2, "r²SCAN": 13, "PBEsol": 5}}, "with pure p spin": {"all_electron_a_in_HSE06_MHz": 26.2, "VASP's_error_percent": {"HSE06": 6, "r²SCAN": 67, "PBEsol": 22}}, "VASP's_error_in_b_in_HSE06_percent": 3}}}, "about_the_shells": "No symmetry was imposed on the runs. The approximate point group has those of the crystal's operations that keep the nearby atoms within 0.07 Å (0.2 Å in a flexible network, if its bonds match), and the main spins and their couplings within 15%, in HSE06 or on a mesh if one was run. Spins and tensors are averaged over it, since the supercell and its k-point often have less symmetry than the defect. Where they split like nuclei by more than that, the group found is too low. A shell is the nuclei of one element that lie about as far from the defect's middle and whose principal values match within about 5% of the largest, by symmetry or by chance. Its values are their mean, and its place, neighbours and axis are those of one of them. Only the defect's own atoms, those with the most spin and the most strongly coupled are given, and none that lies nearly as close to the defect's image in the next cell. The values are for one frozen structure, whose spin can be gathered on fewer atoms than ESR finds. A real centre that hops or tunnels between like distortions shows their average, and one on another of the host's sites may differ.", "approximate_point_group": "Cs", "shells": [{"nucleus": "¹³C", "count": 1, "role": "the defect's own and the one with the most spin in HSE06", "place_Å": "0.00 0.00 0.00", "neighbours": "3 N at 1.48 to 1.49 Å", "spin_on_each_atom": {"HSE06": 0.64, "DD-PBE0": 0.638, "r²SCAN": 0.653, "PBEsol": 0.558, "PBEsol on the mesh": 0.56}, "spin_in_its_sphere_in_HSE06": {"s": 0.031, "p": 0.392}, "isotropic_a_MHz": {"HSE06": 122, "DD-PBE0": 120, "r²SCAN": 180, "PBEsol": 74.9, "PBEsol on the mesh": 75.4}, "core's_part_of_a_in_HSE06_MHz": -92.1, "axial_b_MHz": {"HSE06": 75.3, "DD-PBE0": 75.2, "r²SCAN": 80.1, "PBEsol": 66.0, "PBEsol on the mesh": 66.4}, "principal_values_in_HSE06_MHz": [273, 47.0, 46.9], "axis_of_b_in_HSE06": "0.82 0.47 0.33"}, {"nucleus": "²⁷Al", "count": 1, "place_Å": "-2.04 -1.18 2.10", "from_the_nearest_atom_with_the_most_spin_Å": 3.15, "neighbours": "4 N at 1.87 to 2.03 Å", "spin_on_each_atom": {"HSE06": 0.029, "DD-PBE0": 0.029, "r²SCAN": 0.029, "PBEsol": 0.031, "PBEsol on the mesh": 0.031}, "spin_in_its_sphere_in_HSE06": {"s": 0.009, "p": 0.011, "d": 0.001}, "isotropic_a_MHz": {"HSE06": 84.3, "DD-PBE0": 84.8, "r²SCAN": 88.9, "PBEsol": 96.3, "PBEsol on the mesh": 92.5}, "axial_b_MHz": {"HSE06": 4.72, "DD-PBE0": 4.73, "r²SCAN": 4.68, "PBEsol": 4.77, "PBEsol on the mesh": 4.76}, "principal_values_in_HSE06_MHz": [93.7, 79.7, 79.5], "axis_of_b_in_HSE06": "0.80 0.46 -0.39", "quadrupole_coupling_eQVzz/h_MHz": {"HSE06": -7.97, "DD-PBE0": -7.97, "r²SCAN": -7.7, "PBEsol": -7.75, "PBEsol on the mesh": -7.76}, "η_in_HSE06": 0.44}, {"nucleus": "²⁷Al", "count": 2, "place_Å": "2.60 -0.24 -0.18", "from_the_nearest_atom_with_the_most_spin_Å": 2.62, "neighbours": "4 N at 1.87 to 1.94 Å", "spin_on_each_atom": {"HSE06": 0.028, "DD-PBE0": 0.028, "r²SCAN": 0.026, "PBEsol": 0.032, "PBEsol on the mesh": 0.032}, "spin_in_its_sphere_in_HSE06": {"s": 0.004, "p": 0.004, "d": 0.006}, "isotropic_a_MHz": {"HSE06": 38.5, "DD-PBE0": 38.9, "r²SCAN": 40.4, "PBEsol": 42.6, "PBEsol on the mesh": 44.6}, "axial_b_MHz": {"HSE06": 2.26, "DD-PBE0": 2.27, "r²SCAN": 2.32, "PBEsol": 2.26, "PBEsol on the mesh": 2.18}, "principal_values_in_HSE06_MHz": [43.1, 36.7, 35.8], "axis_of_b_in_HSE06": "0.37 0.78 0.51", "quadrupole_coupling_eQVzz/h_MHz": {"HSE06": 3.93, "DD-PBE0": 3.94, "r²SCAN": 3.73, "PBEsol": 4.05, "PBEsol on the mesh": 4.0}, "η_in_HSE06": 0.55}, {"nucleus": "²⁷Al", "count": 2, "place_Å": "-2.05 2.29 -0.19", "from_the_nearest_atom_with_the_most_spin_Å": 3.08, "neighbours": "4 N at 1.87 to 2.00 Å", "spin_on_each_atom": {"HSE06": 0.014, "DD-PBE0": 0.014, "r²SCAN": 0.014, "PBEsol": 0.016, "PBEsol on the mesh": 0.016}, "spin_in_its_sphere_in_HSE06": {"s": 0.002, "p": 0.003, "d": 0.002}, "isotropic_a_MHz": {"HSE06": 20.1, "DD-PBE0": 20.2, "r²SCAN": 21.3, "PBEsol": 23.6, "PBEsol on the mesh": 23.3}, "axial_b_MHz": {"HSE06": 1.67, "DD-PBE0": 1.67, "r²SCAN": 1.71, "PBEsol": 1.72, "PBEsol on the mesh": 1.69}, "principal_values_in_HSE06_MHz": [23.4, 18.7, 18.1], "axis_of_b_in_HSE06": "-0.50 0.69 0.53", "quadrupole_coupling_eQVzz/h_MHz": {"HSE06": 5.35, "DD-PBE0": 5.35, "r²SCAN": 5.15, "PBEsol": 5.25, "PBEsol on the mesh": 5.26}, "η_in_HSE06": 0.92}, {"nucleus": "²⁷Al", "count": 2, "place_Å": "1.09 -1.18 2.25", "from_the_nearest_atom_with_the_most_spin_Å": 2.76, "neighbours": "4 N at 1.87 to 1.94 Å", "spin_on_each_atom": {"HSE06": 0.01, "DD-PBE0": 0.011, "r²SCAN": 0.01, "PBEsol": 0.012, "PBEsol on the mesh": 0.012}, "spin_in_its_sphere_in_HSE06": {"s": 0.002, "p": 0.003, "d": 0.001}, "isotropic_a_MHz": {"HSE06": 16.4, "DD-PBE0": 16.5, "r²SCAN": 17.3, "PBEsol": 16.3, "PBEsol on the mesh": 17.7}, "axial_b_MHz": {"HSE06": 1.56, "DD-PBE0": 1.56, "r²SCAN": 1.56, "PBEsol": 1.57, "PBEsol on the mesh": 1.62}, "principal_values_in_HSE06_MHz": [19.5, 15.2, 14.4], "axis_of_b_in_HSE06": "-0.50 0.80 -0.34", "quadrupole_coupling_eQVzz/h_MHz": {"HSE06": -3.99, "DD-PBE0": -3.99, "r²SCAN": -3.88, "PBEsol": -3.96, "PBEsol on the mesh": -3.92}, "η_in_HSE06": 0.93}, {"nucleus": "²⁷Al", "count": 2, "place_Å": "-0.51 1.41 -2.66", "from_the_nearest_atom_with_the_most_spin_Å": 3.06, "neighbours": "4 N at 1.85 to 1.99 Å", "spin_on_each_atom": {"HSE06": 0.012, "DD-PBE0": 0.012, "r²SCAN": 0.012, "PBEsol": 0.014, "PBEsol on the mesh": 0.013}, "spin_in_its_sphere_in_HSE06": {"s": 0.002, "p": 0.002, "d": 0.002}, "isotropic_a_MHz": {"HSE06": 14.8, "DD-PBE0": 14.9, "r²SCAN": 15.7, "PBEsol": 17.7, "PBEsol on the mesh": 16.8}, "axial_b_MHz": {"HSE06": 1.42, "DD-PBE0": 1.43, "r²SCAN": 1.46, "PBEsol": 1.44, "PBEsol on the mesh": 1.43}, "principal_values_in_HSE06_MHz": [17.6, 13.6, 13.1], "axis_of_b_in_HSE06": "-0.37 -0.25 0.90", "quadrupole_coupling_eQVzz/h_MHz": {"HSE06": 7.05, "DD-PBE0": 7.05, "r²SCAN": 6.83, "PBEsol": 6.9, "PBEsol on the mesh": 6.87}, "η_in_HSE06": 0.64}, {"nucleus": "¹⁴N", "count": 2, "place_Å": "-0.40 1.26 -0.68", "from_the_nearest_atom_with_the_most_spin_Å": 1.49, "neighbours": "1 C at 1.49 Å and 3 Al at 1.94 to 2.00 Å", "spin_on_each_atom": {"HSE06": 0.045, "DD-PBE0": 0.045, "r²SCAN": 0.041, "PBEsol": 0.055, "PBEsol on the mesh": 0.054}, "spin_in_its_sphere_in_HSE06": {"s": -0.001, "p": 0.009}, "isotropic_a_MHz": {"HSE06": -2.63, "DD-PBE0": -2.67, "r²SCAN": 0.7, "PBEsol": -1.87, "PBEsol on the mesh": -1.99}, "core's_part_of_a_in_HSE06_MHz": -1.12, "axial_b_MHz": {"HSE06": 2.82, "DD-PBE0": 2.81, "r²SCAN": 2.7, "PBEsol": 2.74, "PBEsol on the mesh": 2.68}, "principal_values_in_HSE06_MHz": [-5.91, -4.99, 3.0], "axis_of_b_in_HSE06": "0.85 0.34 0.40", "quadrupole_coupling_eQVzz/h_MHz": {"HSE06": 3.3, "DD-PBE0": 3.31, "r²SCAN": 3.39, "PBEsol": 3.09, "PBEsol on the mesh": 3.09}, "η_in_HSE06": 0.14}, {"nucleus": "¹⁴N", "count": 1, "place_Å": "-0.38 -0.22 1.41", "from_the_nearest_atom_with_the_most_spin_Å": 1.48, "neighbours": "1 C at 1.48 Å and 3 Al at 1.94 to 2.03 Å", "spin_on_each_atom": {"HSE06": 0.029, "DD-PBE0": 0.03, "r²SCAN": 0.025, "PBEsol": 0.039, "PBEsol on the mesh": 0.037}, "spin_in_its_sphere_in_HSE06": {"s": -0.002, "p": -0.001}, "isotropic_a_MHz": {"HSE06": -3.52, "DD-PBE0": -3.54, "r²SCAN": -0.43, "PBEsol": -2.29, "PBEsol on the mesh": -2.59}, "core's_part_of_a_in_HSE06_MHz": -0.26, "axial_b_MHz": {"HSE06": 1.91, "DD-PBE0": 1.91, "r²SCAN": 1.81, "PBEsol": 1.9, "PBEsol on the mesh": 1.83}, "principal_values_in_HSE06_MHz": [-5.86, -5.0, 0.3], "axis_of_b_in_HSE06": "0.85 0.49 0.18", "quadrupole_coupling_eQVzz/h_MHz": {"HSE06": 3.23, "DD-PBE0": 3.24, "r²SCAN": 3.33, "PBEsol": 3.03, "PBEsol on the mesh": 3.01}, "η_in_HSE06": 0.22}], "agreement_between_methods": {"about": "Each is against HSE06. The overlap is 1 − Σ|s − s′|/Σ(|s| + |s′|) over all atoms, and is 1 where their spins are the same. The counts and the mean are over the shells above that have a principal value of 5 MHz or more in HSE06, and the mean is of the changes' sizes, in the principal value whose axis lies nearest to that of HSE06's largest. DD-PBE0 has nearly HSE06's share of exact exchange in this host, so their agreement is little test.", "DD-PBE0": {"overlap_of_the_atoms'_spins": 1.0, "shells_with_the_same_sign_of_a": "8 of 8", "same_strongest_shell": true, "mean_change_in_the_largest_principal_value_percent": 1}, "r²SCAN": {"overlap_of_the_atoms'_spins": 0.98, "shells_with_the_same_sign_of_a": "7 of 8", "same_strongest_shell": true, "mean_change_in_the_largest_principal_value_percent": 20}, "PBEsol": {"overlap_of_the_atoms'_spins": 0.92, "shells_with_the_same_sign_of_a": "8 of 8", "same_strongest_shell": true, "mean_change_in_the_largest_principal_value_percent": 16}}, "host_crystal": {"space_group": "P6_3mc", "primitive_cell_Å": ["3.1071 0.0000 0.0000", "-1.5536 2.6908 0.0000", "0.0000 0.0000 4.9789"], "supercell_matrix": [[-4, 0, 0], [1, -2, 2], [2, 5, 0]], "nearest_image_Å": 12.4}, "run_times": ["a rough start in PBEsol or PBEsol+U, an HSE06 relaxation, and the couplings in HSE06 and then in the three other methods, and in PBEsol on a mesh, in VASP (160 atoms): 3,548 s on 16 vCPUs (AMD EPYC)."]}